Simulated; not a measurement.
{"formula": "BaLa2In2Se7", "space_group": "Pbam", "property": "relaxed structure and ground state", "method": {"name": "AM05", "program": "VASP 6.6.1", "in_general": "The crystal is relaxed with density functional theory in VASP, a plane-wave PAW code, using AM05, a GGA functional, with spin. DFT starts from a learned potential's guess (PET-MAD or PET-OMat) where that lies near the starting structure, and from the starting structure too where the guess goes far. A few collinear magnetic orders are tried wherever a moment survives, and the relaxation keeps the starting symmetry unless such an order lowers it. All this is at 0 K, for perfectly ordered crystals, without zero-point energy, spin–orbit coupling, a Hubbard U or long-range dispersion forces. VASP gives the energies, forces and stresses, and our own optimiser moves the atoms and the cell, with the stress corrected for the finite cutoff."}, "values": {"volume_Å3_per_atom": 27.09, "density_g_per_cm3": 6.12, "formation_energy_eV_per_atom": -1.438, "band_gap_eV": 0.7, "least_direct_gap_eV": 0.7, "magnetic_order": "none"}, "structure": {"cell": {"a": 12.076, "b": 12.852, "c": 4.189}, "sites": [["Ba", "2a", 0, 0, 0], ["La", "4g", 0.1187, 0.3575, 0], ["In", "4h", 0.2129, 0.6222, 0.5], ["Se", "2d", 0, 0.5, 0.5], ["Se", "4g", 0.1393, 0.7201, 0], ["Se", "4h", 0.0789, 0.195, 0.5], ["Se", "4h", 0.211, 0.9343, 0.5]], "relaxed_in": "AM05", "starting_structure": "a calculated one from the Open Quantum Materials Database", "before_relaxation": {"space_group": "Pbam", "cell": {"a": 12.231, "b": 13.044, "c": 4.237}, "sites": [["Ba", "2a", 0, 0, 0], ["La", "4g", 0.117, 0.3579, 0], ["In", "4h", 0.215, 0.6214, 0.5], ["Se", "2d", 0, 0.5, 0.5], ["Se", "4g", 0.1415, 0.7184, 0], ["Se", "4h", 0.0779, 0.1959, 0.5], ["Se", "4h", 0.2113, 0.9338, 0.5]]}}, "notes_on_the_results": {"notes": ["Relaxed BaLa₂In₂Se₇: space group Pbam, 24 atoms in the primitive cell, 27.09 Å³ per atom, 6.12 g/cm³", "Neighbours: Ba has 10 Se (4 at 3.40, 4 at 3.41 and 2 at 3.97 Å). La has 8 Se at 3.00 to 3.41 Å. In has 5 Se (4 at 2.58 to 2.68 and 1 at 3.01 Å). Se1 has 2 In at 3.01 Å and 4 La at 3.13 Å. Se2 has 2 In at 2.60 Å (107° apart), 2 La at 3.27 and 3.41 Å and 1 Ba at 3.97 Å. Se3 and Se4 have 1 In at 2.58 to 2.68 Å, 2 La at 3.00 to 3.10 Å and 2 Ba at 3.40 to 3.41 Å.", "Formation energy: −1.438 eV per atom, from bcc Ba (space group Im-3m), double hcp La (space group P6_3/mmc), tetragonal In (space group I4/mmm) and trigonal Se (space group P3_121).", "Magnetism: no moments survive from a start with parallel spins.", "Band gap (AM05): 0.70 eV, direct, at Γ."]}, "run_times": {"this_calculation": ["The learned potential PET-MAD, first guess at the structure, which DFT may not use (24 atoms): 11 s on 4 vCPUs (AMD EPYC).", "VASP, AM05 single point, 2 runs (24 atoms): 2.8 min (8 k-points, spin-polarised, light settings) and 3.4 min (32 k-points) on 32 vCPUs (AMD EPYC).", "The learned potential PET-OMat, finite-difference Hessian to precondition DFT's relaxation (24 atoms): 14 s on 4 vCPUs (AMD EPYC).", "VASP, AM05 relaxation (24 atoms, 20 k-points, 4 steps): 10 min on 32 vCPUs (AMD EPYC).", "VASP, AM05 single point with band energies (24 atoms, 32 k-points, bands at 74 k-points): 17 min on 32 vCPUs (AMD EPYC).", "Together these used 18 vCPU-hours."]}}